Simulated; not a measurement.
{"formula": "TiAgAl", "space_group": "Cmcm", "property": "orbital make-up of the electronic states", "method": {"name": "r²SCAN, with Löwdin's projections of the states", "program": "our DFT code", "known_error": "In our tests on 61 crystals, our DFT code and VASP agreed within 0.05 eV on a centre and 1 point on a share nine times in ten, but another choice of orbitals often changes a share by 10 to 60% of itself, and typically moves a centre by 0.1 eV, or by 0.3 for an early metal's d and 0.7 for a metal's p."}, "notes": ["Our DFT code projects the states on free atoms' orbitals, made orthogonal by Löwdin's method, and our own script averages over energy, so counts and shares are approximate.", "A shell's centre is the mean energy of the middle 80% of its filled states, over all its element's atoms, and its marks are the means around their 10% and 90% points. Its count includes its share of the bonds, so a formally empty shell has one too.", "Energies are from the Fermi level, and states are counted down to −12 eV, or −17 for Ti 3d and Al 3p. A shell may have gaps between its marks, so its centre is a mean and needn't be a level. Weight in a distant band can pull a mark far out, and the centre too.", "Densities of states are of both spins, and are converged to about 5%, except beside narrow peaks and in dips. Those at the Fermi level are averaged over about 0.1 eV, so beside a steep edge they take in its tail.", "The rest of the states lies in shells that aren't named, such as most elements' outer s, or in no orbital, as between the atoms. Most metals' empty p shells aren't projected on, so their neighbours' counts and shares take in part of that weight."], "values": {"filled_shells": {"Ti 3d": {"electrons_per_atom": 3.0, "centre_eV": -1.38, "lower_mark_eV": -4.7, "upper_mark_eV": -0.3}, "Ag 4d": {"electrons_per_atom": 9.7, "centre_eV": -5.71, "lower_mark_eV": -6.7, "upper_mark_eV": -4.4}, "Al 3p": {"electrons_per_atom": 2.6, "centre_eV": -3.17, "lower_mark_eV": -6.7, "upper_mark_eV": -0.9}}, "states_at_the_fermi_level_per_eV_per_atom": 0.39, "mean_states_per_eV_per_atom_in_ranges_from_the_fermi_level": {"−1.5 to 0 eV": 0.64, "−0.3 to 0 eV": 0.51, "0 to 0.3 eV": 0.45, "0 to 1.5 eV": 0.74}, "shares_at_the_fermi_level_percent": {"Ti 3d": 69, "Al 3p": 14, "Ag 4d": 4, "the rest": 13}, "states_at_the_fermi_level_per_eV_per_atom_of_its_element": {"Ti 3d": 0.81, "Ag 4d": 0.041, "Al 3p": 0.17}}, "structure": {"cell": {"a": 4.156, "b": 11.805, "c": 3.994}, "sites": [["Ti", "4c", 0, 0.0825, 0.25], ["Ag", "4c", 0, 0.748, 0.25], ["Al", "4c", 0, 0.4187, 0.25]], "relaxed_in": "r²SCAN", "starting_structure": "a calculated one from the Alexandria database"}, "ground_state": {"method": "r²SCAN", "program": "our DFT code", "energy_above_hull_meV_per_atom": 86, "magnetic_order": "none"}, "notes_on_the_results": {"notes": ["Within 1.5 eV of the Fermi level the density of states, per eV and atom and averaged over about 0.1 eV, is highest (1.29) at +1.35 eV. Within 1.5 eV of the Fermi level it is lowest (0.39) at the Fermi level."]}, "run_times": {"this_property": ["Our DFT code, r²SCAN single point with density of states (6 atoms, 9×9×9 k-mesh, 17×17×17 k-mesh for the density of states): 8 s on 16 vCPUs (AMD EPYC)."]}}